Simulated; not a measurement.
{"formula": "Tl6SeI4", "space_group": "P4/mnc", "property": "the gap and the moments in a hybrid functional", "method": {"name": "a hybrid functional, starting from the crystal as relaxed in r²SCAN+rVV10", "program": "dft", "settings": {"hybrid": "r2SCANh"}, "run_in": "r²SCANh", "as_run": ["The DFT code calculated the crystal as relaxed in r²SCAN+rVV10, with no atom moved, in r²SCANh, which has 10% exact exchange at every range, with the rest of exchange and correlation from r²SCAN."], "in_general": "Bands and any moments are made self-consistent in the hybrid from the ground state's magnetic order, with atoms held and without spin–orbit coupling. The less a crystal screens, the more exact exchange it needs. In our tests against 125 nonmagnetic solids' measured gaps, HSE06 was mostly nearer where PBE0 gave under 5 eV, which averaged 0.5 too wide. PBE0 was nearer above. Beyond 6.5 eV both fell short. The DFT code gives the levels and the moments, and our own scripts find the band edges among them.", "caveats": ["Spin–orbit coupling, which is left out, may narrow this gap. In our tests on 202 insulators with thallium, pooled over methods from PBE and r²SCAN to hybrids and G₀W₀, it took 0.15 eV off the gap in the median, and up to 1.0."]}, "notes": ["The DFT code calculated the crystal as relaxed in r²SCAN+rVV10, with no atom moved, in r²SCANh, which has 10% exact exchange at every range, with the rest of exchange and correlation from r²SCAN."], "values": {"band_gap_by_r²SCANh_in_eV": 2.13}, "structure": {"cell": {"a": 9.126, "c": 9.696}, "sites": [["Tl", "4e", 0, 0, 0.3064], ["Tl", "8h", 0.1106, 0.3181, 0], ["Se", "2a", 0, 0, 0], ["I", "8g", 0.1632, 0.6632, 0.25]], "relaxed_in": "r²SCAN+rVV10", "starting_structure": "a measured one from the Crystallography Open Database"}, "notes_on_the_results": {"notes": ["Band gap (r²SCANh): 2.13 eV, direct, at Γ. Spin–orbit coupling, which is left out, may narrow this gap. In our tests on 202 insulators with thallium, pooled over methods from PBE and r²SCAN to hybrids and G₀W₀, it took 0.15 eV off the gap in the median, and up to 1.0. r²SCAN+rVV10's own gap is 1.67 eV, and direct."]}, "run_times": {"this_calculation": ["r²SCANh single point with band energies (22 atoms, 3×3×3 k-mesh, bands at 2 k-points): 74 s on 32 vCPUs (Intel Xeon)."]}}